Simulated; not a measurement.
{"formula": "YAg6Si2", "space_group": "P4/mmm", "property": "relaxed structure and formation energy", "method": {"name": "r²SCAN", "program": "dft", "known_error": "On alloys and other crystals with few anions or none in our tests, it missed measured formation enthalpies by 0.05 eV per atom and volumes by 1.5% on average. Its competing phases and elements may have used any of our builds. Put on one zero, their energies agreed within 0.13 meV per atom in nine of ten, but about one magnetic run in fifty ended in another state."}, "notes": ["A learned potential took the relaxation's first steps, and DFT finished it. No distortion of lower symmetry was looked for, except any that an order of spins or orbitals brings, so the crystal may be unstable against one.", "The hull is built from a list of measured and predicted phases of these elements, in the same method. Most of those were relaxed by a learned potential and then loosely by DFT, which in a few left the potential's cell as it was.", "In our tests the cohesive energies of 22 transition metals missed by 0.4 eV per atom on average, and a compound carries its elements' errors in proportion.", "The states at the Fermi level are averaged over about 0.1 eV.", "A label such as Ag1 counts that element's sites, in the structure's order.", "The formation energy is relative to hcp Y (ferromagnetic in r²SCAN, unlike the real metal; the moments lower that metal by about 40 meV per Y atom), fcc Ag and diamond Si.", "Our list of phases has no other structure of this formula, so none was compared."], "structure": {"cell": {"a": 4.131, "c": 9.448}, "sites": [["Y", "1a", 0, 0, 0], ["Ag", "1b", 0, 0, 0.5], ["Ag", "1d", 0.5, 0.5, 0.5], ["Ag", "4i", 0, 0.5, 0.2811], ["Si", "2h", 0.5, 0.5, 0.1206]], "relaxed_in": "r²SCAN", "before_relaxation": {"source": "a calculated one from the Alexandria database", "space_group": "P4/mmm", "cell": {"a": 4.15, "c": 9.608}, "sites": [["Y", "1a", 0, 0, 0], ["Ag", "1b", 0, 0, 0.5], ["Ag", "1d", 0.5, 0.5, 0.5], ["Ag", "4i", 0, 0.5, 0.2787], ["Si", "2h", 0.5, 0.5, 0.1182]]}}, "values": {"formation_energy_eV_per_atom": -0.203, "energy_above_hull_meV_per_atom": 30, "cohesive_energy_eV_per_atom": 3.61, "band_gap_eV": 0.0, "states_at_fermi_level_per_eV_per_atom": 0.3, "unenhanced_sommerfeld_coefficient_mJ_per_K2_per_mol_of_atoms": 0.7, "density_g_per_cm3": 8.16, "volume_Å3_per_atom": 17.92, "magnetic_order": "none", "dimensions_of_bonding": 3, "is_polar": false, "nearest_neighbours_Å": {"Si–Si": 2.28, "Ag–Si": 2.56, "Ag–Ag": 2.92, "Y–Si": 3.14}, "neighbours": {"Y": "8 Si at 3.14 Å and 8 Ag at 3.36 Å", "Ag1": "12 Ag at 2.92 Å [cuboctahedron]", "Ag2": "12 Ag at 2.92 Å [cuboctahedron]", "Ag3": "2 Si at 2.56 Å (107° apart), 8 Ag at 2.92 Å and 2 Y at 3.36 Å", "Si": "1 Si at 2.28 Å, 4 Ag at 2.56 Å and 4 Y at 3.14 Å"}, "lowest_mixture_of_other_formulas": [{"formula": "YAg2Si2", "space_group": "I4/mmm", "share_of_atoms": 0.556, "formation_energy_eV_per_atom": -0.419, "structure_is_by_analogy": true}, {"formula": "Ag", "share_of_atoms": 0.444}], "energy_above_that_mixture_meV_per_atom": 30}, "notes_on_the_results": {"notes": ["No lower state came from starting with parallel spins."]}, "run_times": {"relaxation_and_ground_state": ["The learned potential PET-MAD, first guess at the structure, which DFT may not use (9 atoms): 16 s on 4 vCPUs (AMD EPYC).", "r²SCAN single point, 5 runs (9 atoms): from 8 s (196 k-points, light settings) to 15 s (576 k-points) on 4 vCPUs (AMD EPYC), summing to 55 s.", "r²SCAN relaxation (9 atoms, 256 k-points, 6 steps): 19 s on 4 vCPUs (AMD EPYC).", "r²SCAN relaxation (9 atoms, 576 k-points, 5 steps): 13 s on 16 vCPUs (AMD EPYC).", "r²SCAN single point with band energies (9 atoms, 294 k-points, bands at 144 k-points): 8 s on 16 vCPUs (AMD EPYC).", "Together these used 12 vCPU-minutes."]}}